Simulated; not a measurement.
{"film": "amorphous In–Ga oxide (In:Ga = 3:1)", "defect": "one H in an oxygen vacancy", "method": "Plane-wave PAW DFT in VASP 6.6.1, with the potentials In_d, Ga_d_GW, Zn, O and H, at 450 eV, in a periodic amorphous cell of about 72 metal atoms, made self-consistent at the one k-point (¼, ¼, ¼). Each run begins with a rough one in PBEsol, which in a charged cell gives a BRMIX warning, as it starts from neutral atoms. Every run is a single point at a structure that r²SCAN relaxed in our DFT code, in a cell that a learned potential had quenched. A defect's structure is a minimum from a search about one site. It needn't be the lowest there, nor its charge the stable one. The cell has one defect for about 100 O, and a uniform background cancels any charge. Its O are matched to the perfect film's by the least movement, which also names any vacant site, and a distance from the defect is from the nearest of that site and its H. r²SCAN and LAK are meta-GGAs, and HSE06 is a screened hybrid. A quadrupole coupling, as NMR sees it, is C_Q = eQV_zz/h, where V_zz is the largest principal value in size of the electric field gradient at the nucleus, with the atoms at rest and no spin. η is that tensor's asymmetry, from 0 to 1, and near 1 the sign of C_Q means little. Q is 2.85783 for ²H, −25.58 for ¹⁷O, 772 for ¹¹⁵In, 107 for ⁷¹Ga and 122 for ⁶⁷Zn, in mb (Pyykkö, Mol. Phys. 116, 1328, 2018), the last good to 8%. The cores are frozen, so their polarisation is left out. The atoms described are any H, any hydroxyl's O, the nearest metal to any H on metal and, where electrons are trapped, the nearby metal or pair of metals whose spheres gain most s electrons in r²SCAN. Beside an H, those must also match the metals that hold the electrons in our DFT code. If that leaves no O or no metal, the most changed one is added, which is that within 4 Å whose 1s level the defect moves most, up or down. In, Ga and Zn count as bonded to O within 2.65, 2.35 and 2.5 Å, and to H within 2.45, 2.2 and 2.25, and H to O within 1.3.", "film's_making": "The film is modelled by 8 cubic, periodic and stoichiometric cells of 180 atoms, with no surface and no hydrogen of their own. A learned potential cooled each from a melt, at 10 K/ps from 1,900 to 700 K, at no pressure. r²SCAN relaxed the cells to zero pressure, though a cube keeps a shear stress of about 1 GPa, and aged them: it put a vacancy (neutral, and +2) or a proton at each O, or a hydride beside each metal atom, relaxed, undid that and relaxed again, and kept any form that was over 0.04 eV lower with no O–O or metal–metal bond. A wider search can still find lower ones. A sputtered or ALD film isn't made so, and its structure may differ.", "known_errors": "Against PySCF's r²SCAN with all electrons in 11 small molecules, the gradients at In, Ga and Zn were on average 10 to 12% too small with the usual potentials, and 2 to 4% with semicore ones, which free the next s and p shells. With either they were about 4% too small at O, and 3% too large at H. In four cells of amorphous InGaZnO₄, semicore potentials raised In's by 10%, Ga's by 9% and Zn's by 4%. No value here is corrected for that. In five defects' cells with the usual potentials, a cutoff of 600 eV or four k-points moved an element's in r²SCAN by under 1% on average. No larger cell was tried, and no second code has repeated a film.", "lab_check": "Against seven measured couplings of Zn, Ga and O in crystalline oxides and hydroxides, r²SCAN's median miss was 20%, which misses our bar of 15%, LAK's 20% and HSE06's 18%. r²SCAN's were 20 to 26% too small at three Ga, 43% at the one Zn, and up to 17% too large at three O. With semicore potentials, which we tried afterwards, its median miss was 18%. We found none at In or H, or in a film.", "series": "Quadrupole couplings: single H atoms in oxygen vacancies in amorphous In–Ga oxide (In:Ga = 3:1)", "cell": {"name": "cell 2, site 144", "atoms_with_no_defect": "In54 Ga18 O108", "side_Å": 13.36, "film's_density_g/cm³": 6.51}, "charge": "−1", "hydrogen_is": "H on metal", "metals_about_the_vacant_site_in_the_perfect_film": "In3Ga", "atoms_within_4_Å_of_the_defect_or_described_below,_by_their_numbers_in_this_cell,_xyz_in_Å": "the vacant site: 0.20 -0.14 0.15; H 179: 0.00 0.00 0.00; Ga 66: 1.33 0.64 -0.72; In 33: -1.24 -1.82 -0.49; In 13: -0.69 2.17 1.02; O 139: 0.12 -2.58 0.82; O 89: 2.74 -0.10 0.24; O 112: -1.47 2.04 -0.94; O 146: 1.09 2.44 -0.38; O 159: 1.31 0.44 -2.52; In 8: 2.20 -2.24 0.79; O 98: -2.84 -0.58 -1.08; O 93: 0.59 1.92 2.60; O 78: -2.27 -1.57 1.65; O 104: -0.53 -2.19 -2.47; O 109: 0.87 -1.08 3.34; Ga 62: -2.61 1.04 -1.92; O 133: 2.50 -2.14 -1.35; O 111: -2.63 1.80 1.63; In 10: -0.65 -2.45 2.83; In 3: 1.42 -1.54 -3.13; Ga 65: 0.28 0.61 3.87; In 32: 2.22 -4.75 2.01", "about_this_form": ["In r²SCAN this form's highest filled level lies over the conduction edge or within 0.3 eV of it, so in a larger cell the band may take its electrons.", "Its H is bonded as at charge +1, and metals nearby trap the two further electrons. Except in Ga-rich films with no In, such forms nearly always lie over their site's form at +1 in HSE06, even with the Fermi level at the conduction edge."], "nuclei": [{"nucleus": "²H of atom 179", "is": "an H on metal", "neighbours_(and_how_many_O_each_metal_has)": "Ga at 1.64 Å (3 O), In at 2.25 Å (5 O); nearest O at 2.69 and 2.70 Å", "C_Q_MHz": {"r²SCAN": 0.058, "LAK": 0.061, "HSE06": 0.06}, "η": {"r²SCAN": 0.34, "LAK": 0.34, "HSE06": 0.35}}, {"nucleus": "¹⁷O of atom 109", "is": "the most changed O within 4 Å", "neighbours_(and_how_many_O_each_metal_has)": "Ga at 1.86 Å (4 O), In at 2.11 Å (5 O), In at 2.12 Å (6 O)", "from_the_defect_Å": 3.4, "in_the_perfect_film": "Ga at 1.90 Å (4 O), In at 2.13 Å (6 O), In at 2.13 Å (5 O), In at 2.49 Å (6 O)", "moved_from_there_Å": 0.13, "in_the_perfect_film_in_r²SCAN": {"C_Q_MHz": -2.38, "η": 0.97}, "C_Q_MHz": {"r²SCAN": 4.59, "LAK": 4.26, "HSE06": 4.84}, "η": {"r²SCAN": 0.38, "LAK": 0.41, "HSE06": 0.35}}, {"nucleus": "⁷¹Ga of atom 66", "is": "the nearest metal to an H on metal", "neighbours": "O at 1.81, 1.85 and 1.86 Å; H at 1.64 Å; nearest metal In at 3.07 Å", "from_the_defect_Å": 1.63, "in_the_perfect_film": "O at 1.78, 1.82, 1.86 and 1.91 Å; nearest metal In at 2.93 Å", "moved_from_there_Å": 0.31, "in_the_perfect_film_in_r²SCAN": {"C_Q_MHz": -18.9, "η": 0.88}, "C_Q_MHz": {"r²SCAN": -10.7, "LAK": -10.7, "HSE06": -11.2}, "η": {"r²SCAN": 0.62, "LAK": 0.65, "HSE06": 0.64}}, {"nucleus": "¹¹⁵In of atom 8", "is": "a metal with a share of the trapped electrons", "neighbours": "O at 2.11, 2.17, 2.28 and 2.58 Å; nearest metal In at 2.79 Å", "from_the_defect_Å": 2.97, "in_the_perfect_film": "O at 2.07, 2.19, 2.20, 2.21, 2.31 and 2.49 Å; nearest metal Ga at 2.93 Å", "moved_from_there_Å": 0.93, "s_electrons_gained_in_r²SCAN": 0.16, "in_the_perfect_film_in_r²SCAN": {"C_Q_MHz": -288, "η": 0.79}, "C_Q_MHz": {"r²SCAN": 249, "LAK": 253, "HSE06": 265}, "η": {"r²SCAN": 0.73, "LAK": 0.82, "HSE06": 0.78}}, {"nucleus": "¹¹⁵In of atom 32", "is": "a metal with a share of the trapped electrons", "neighbours": "O at 2.12, 2.22, 2.24, 2.27 and 2.61 Å; nearest metal In at 2.79 Å", "from_the_defect_Å": 5.37, "in_the_perfect_film": "O at 2.13, 2.14, 2.19, 2.21, 2.23 and 2.60 Å; nearest metal Ga at 3.13 Å", "moved_from_there_Å": 0.24, "s_electrons_gained_in_r²SCAN": 0.12, "in_the_perfect_film_in_r²SCAN": {"C_Q_MHz": 263, "η": 0.28}, "C_Q_MHz": {"r²SCAN": -154, "LAK": -150, "HSE06": -158}, "η": {"r²SCAN": 0.54, "LAK": 0.63, "HSE06": 0.59}}], "other_atoms_within_4_Å": {"columns": "the atom (and its neighbours), its distance from the defect in Å, C_Q in MHz in the perfect film in r²SCAN, the same here in r²SCAN, LAK and HSE06, and η here in r²SCAN", "rows": ["In 33 (5 O and 1 H, was 6 O) 2.25 -66 -291 -291 -313 0.60", "In 13 (5 O, was 6 O) 2.49 304 277 275 290 0.67", "O 139 (In3, was In4) 2.53 2.93 4.05 3.63 4.22 0.58", "O 89 (In3Ga) 2.54 -2.29 -2.46 -2.32 -2.58 0.31", "O 112 (In2Ga) 2.69 5.04 5.36 4.92 5.59 0.73", "O 146 (In3Ga) 2.70 2.75 3.24 3.05 3.39 0.38", "O 159 (In2Ga) 2.88 4.65 4.53 4.13 4.78 0.63", "O 98 (In2Ga) 3.09 4.60 5.01 4.63 5.27 0.57", "O 93 (InGa2) 3.22 5.62 5.81 5.38 6.07 0.29", "O 78 (In4) 3.22 -2.90 -2.32 -2.10 -2.46 0.81", "O 104 (In3) 3.35 -3.68 3.92 3.61 4.14 0.77", "Ga 62 (4 O) 3.40 13.9 10.9 11.1 11.4 0.13", "O 133 (In4) 3.40 -2.63 -2.96 -2.80 -3.08 0.13", "O 111 (In3) 3.58 4.36 4.27 -3.93 4.50 0.92", "In 10 (6 O) 3.65 -73 79 77 83 0.83", "In 3 (5 O) 3.77 -273 241 239 254 0.84", "Ga 65 (4 O) 3.79 -11.2 -10.1 -10.1 -10.4 0.72"]}, "run_times": ["r²SCAN ground state, with core levels and field gradients, in VASP, 2 runs (180 atoms): 739 to 845 s each on 16 vCPUs (AMD EPYC).", "LAK ground state, with core levels and field gradients, in VASP (180 atoms): 1,052 s on 16 vCPUs (AMD EPYC).", "HSE06 ground state, with core levels and field gradients, in VASP (180 atoms): 2,970 s on 16 vCPUs (Intel Xeon)."]}